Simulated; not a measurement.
{"material": "amorphous SiO₂/largely crystalline HfO₂ with an oxide layer of 50% Be and 50% Mg", "family": "dipole layers between amorphous silica and largely crystalline hafnia", "design": {"dopant": "Mg", "codopant": "Be", "share": 50}, "added_cations_1e14_per_cm2": {"Be": 3.63, "Mg": 3.63}, "method": "Learned potentials made this structure. NEP89 quenched the two films, and PET-MAD relaxed them, and then, with every mass set to 25 u, melted the middle of the stack at 5000 K, held it at 3200 K for 4.5 ps, cooled it to 1400 K in 9 ps and then to 100 K, and relaxed it. r²SCAN at 500 eV (PAW, Γ point, dipole correction) then relaxed it for up to 12 steps, towards 0.12 eV/Å. Atoms tagged 0 stayed where the potentials put them, and those tagged 2 moved as one body. The undoped stacks' and crystalline oxides' values were calculated beforehand in the DFT code, with the same PAW files. A threshold shift is the vacuum step of a blank, which is the same stack with a layer of HfO₂, less this stack's.", "check_against_measurements": "This method missed its check: for six elements, differences between mean shifts were 0.32 V off, where 0.25 was allowed and predicting no change gives 0.44. That supports a large change's direction, and not its size. The other quantities are unchecked. No measured shift was compared for Be.", "limits": "There is no silicon channel, gate metal or fixed charge, and the layer was put at the interface by hand. The potentials have no explicit long-range electrostatics. PET-MAD's energies favour large dipoles more than r²SCAN's do, so it probably exaggerates differences between layers. The slab's free faces can set its gap. The melt's height is fixed by an assumed volume for each oxide, which the added thickness mostly repeats.", "note": "This is one small glass. Its step scatters from glass to glass by 0.6 to 1.2 V, depending on the layer, so only the mean of many is a prediction. A state's shares are as the DFT code divides it among the atoms, and another division would give other shares.", "zero_of_the_shifts": "The blank only adds HfO₂ to HfO₂, which should shift nothing, yet its vacuum step lies 0.26 ± 0.05 V from that of the stack with no layer, for an unknown cause. So the zero of these shifts is unsure by about that much, and those from the blank were mostly more negative than the measured ones. This layer's mean shift is negative from the blank and positive from the stack with no layer, so the calculation doesn't show which way it moves a threshold.", "threshold_shift_of_all_cells_V": {"mean": -0.134, "standard_error": 0.073, "cells": 125, "mean_from_the_stack_with_no_layer": 0.137}, "r2SCAN": {"vacuum_step_hafnia_less_silica_eV": -0.681, "slab_gap_eV": 4.483, "highest_filled_state_shares": {"Si": 0.01, "O": 0.93, "Hf": 0.01, "Be": 0.03, "Mg": 0.01}, "lowest_empty_state_shares": {"Si": 0.0, "O": 0.41, "Hf": 0.59, "Be": 0.0, "Mg": 0.0}, "threshold_shift_V": -0.919, "largest_force_left_eV_per_angstrom": 0.106, "dopants": {"Be": {"effective_coordination_number": 2.96, "oxygen_bond_angstrom": 1.558, "share_of_its_oxygens_on_Si": 0.2, "share_of_its_oxygens_on_Hf": 0.7}, "Mg": {"effective_coordination_number": 4.17, "oxygen_bond_angstrom": 2.027, "share_of_its_oxygens_on_Si": 0.53, "share_of_its_oxygens_on_Hf": 0.76}}, "Si_O_Si_bridges": 40, "oxygens_on_one_Si": 15, "O_O_bonds": 0}, "structure_from_the_learned_potentials": {"cell_angstrom": [10.5, 10.5, 28.0], "elements": "Si Si Si Si O Si O O O O O O O O Si O Si O O O O Si Si O Si O Si Si O Si O Si O O Si O O Si Si O Si O O O Si O Si O O O O O O O O Si O O O Si O O O O O O Si O O O Si O O O O Hf Hf Hf O O Hf O Hf O Hf O O Hf O O Hf Hf O O Hf Hf O O Hf Hf O O O O Hf O O Hf O Hf O O Hf O O O O O O O Hf O O O O Hf Hf O O O O O Hf Hf O O O O O O O O Hf Hf O Be Be O Mg O O Mg O Mg O O Be Be Mg O", "tags": "1011010101001010100110011001000000101001000111001101111100101101010111101222222221111221111221211111112211122121212122121112112122111222121222221111111111111111", "positions_angstrom": [[3.754, 0.573, 13.957], [0.029, 0.477, 6.375], [4.313, 1.159, 11.146], [1.498, 1.201, 10.082], [0.359, 4.674, 5.736], [8.329, 2.798, 11.728], [9.82, 3.483, 7.758], [7.843, 1.232, 11.663], [0.684, 6.24, 7.946], [6.819, 9.288, 12.068], [0.181, 1.954, 5.724], [3.672, 9.9, 8.027], [0.095, 7.65, 9.963], [10.15, 7.222, 5.747], [4.338, 3.895, 9.662], [7.643, 7.976, 5.825], [10.336, 6.146, 9.316], [6.54, 6.491, 7.623], [8.519, 3.264, 5.455], [4.803, 10.382, 10.271], [8.139, 8.425, 15.074], [5.299, 6.483, 8.635], [2.772, 0.63, 7.426], [4.098, 5.138, 14.834], [8.076, 10.122, 11.627], [7.267, 3.893, 7.677], [9.726, 9.904, 8.896], [2.57, 5.345, 15.309], [4.418, 3.445, 8.126], [9.18, 8.419, 6.252], [9.658, 9.838, 5.576], [4.358, 3.107, 6.556], [4.987, 6.878, 5.544], [2.139, 1.494, 8.654], [1.453, 3.967, 10.883], [1.559, 10.446, 6.584], [4.732, 0.942, 12.682], [0.732, 6.16, 6.316], [6.57, 6.749, 6.035], [5.181, 7.976, 9.275], [3.713, 6.039, 6.207], [9.44, 8.628, 7.871], [3.912, 6.239, 7.811], [4.788, 2.6, 10.568], [4.126, 9.187, 9.415], [1.341, 8.209, 12.197], [8.556, 4.02, 8.632], [9.779, 0.637, 7.82], [2.452, 0.399, 16.929], [8.389, 0.281, 14.853], [2.232, 6.563, 5.814], [0.681, 2.507, 10.47], [5.274, 5.26, 9.741], [9.291, 9.634, 12.682], [8.462, 3.265, 10.104], [9.204, 9.44, 14.292], [7.074, 5.351, 5.384], [8.817, 5.601, 8.955], [9.579, 2.665, 12.874], [9.993, 3.36, 6.147], [0.426, 5.121, 10.396], [2.671, 0.985, 11.139], [3.708, 4.437, 5.859], [0.677, 10.138, 9.917], [3.584, 1.677, 6.467], [1.829, 3.939, 12.39], [7.146, 3.866, 6.053], [2.788, 4.19, 9.969], [2.748, 8.553, 10.021], [8.636, 9.883, 10.064], [1.277, 8.51, 10.67], [5.812, 2.971, 5.822], [6.398, 3.477, 18.182], [0.718, 6.746, 22.563], [7.721, 6.746, 22.556], [4.221, 0.127, 21.085], [5.97, 2.792, 22.186], [7.72, 0.129, 21.087], [5.97, 4.262, 20.793], [9.473, 6.791, 20.6], [9.47, 2.792, 22.192], [9.058, 5.991, 16.747], [4.267, 9.646, 17.003], [5.99, 0.433, 16.888], [0.95, 9.558, 16.8], [5.972, 6.79, 20.6], [9.471, 4.263, 20.802], [5.731, 1.643, 18.438], [4.105, 8.108, 18.405], [0.789, 7.982, 18.081], [2.364, 8.202, 13.968], [7.721, 5.377, 21.083], [7.716, 3.94, 22.613], [0.744, 5.49, 18.932], [0.721, 5.379, 21.088], [7.96, 4.223, 17.234], [1.686, 6.445, 14.582], [7.798, 5.676, 19.001], [9.417, 1.43, 18.414], [2.417, 2.37, 16.419], [4.248, 7.546, 13.631], [1.728, 3.969, 15.364], [2.467, 1.543, 20.603], [2.469, 9.515, 20.802], [7.59, 9.717, 16.793], [3.139, 1.934, 14.556], [5.957, 8.404, 16.762], [0.718, 0.13, 21.088], [5.972, 1.54, 20.603], [6.04, 7.034, 18.401], [2.467, 6.794, 20.605], [0.754, 0.508, 18.984], [4.22, 5.378, 21.084], [4.335, 5.639, 18.971], [4.222, 6.744, 22.558], [6.299, 5.746, 16.898], [9.469, 9.514, 20.797], [4.221, 3.937, 22.611], [2.663, 8.545, 16.111], [5.971, 9.512, 20.796], [9.014, 2.209, 14.837], [2.523, 10.161, 13.524], [4.158, 2.641, 17.313], [0.72, 1.497, 22.563], [2.826, 5.597, 16.931], [9.456, 6.883, 18.44], [2.47, 2.791, 22.188], [9.602, 3.503, 18.297], [7.719, 9.188, 22.613], [0.717, 9.189, 22.614], [0.359, 1.892, 15.371], [1.549, 2.852, 18.263], [2.571, 6.802, 18.453], [2.469, 8.042, 22.19], [4.221, 9.186, 22.612], [0.72, 3.94, 22.616], [8.321, 2.117, 16.792], [7.72, 1.497, 22.562], [4.293, 0.264, 18.909], [4.22, 1.495, 22.557], [2.47, 4.264, 20.799], [9.47, 1.543, 20.606], [5.971, 8.04, 22.186], [9.469, 8.041, 22.186], [0.198, 9.154, 14.926], [0.532, 4.013, 18.439], [7.158, 4.576, 13.754], [7.927, 8.208, 18.254], [5.646, 8.912, 13.477], [9.557, 10.208, 17.216], [7.652, 0.55, 18.906], [7.514, 6.588, 15.484], [4.7, 10.11, 14.88], [1.301, 2.806, 13.758], [7.292, 3.752, 12.482], [7.96, 4.032, 15.101], [1.86, 1.614, 19.129], [4.951, 6.162, 14.061], [4.737, 4.531, 17.292], [6.479, 5.96, 13.967]]}, "structure_after_r2SCAN": {"cell_angstrom": [10.5, 10.5, 28.0], "elements": "Si Si Si Si O Si O O O O O O O O Si O Si O O O O Si Si O Si O Si Si O Si O Si O O Si O O Si Si O Si O O O Si O Si O O O O O O O O Si O O O Si O O O O O O Si O O O Si O O O O Hf Hf Hf O O Hf O Hf O Hf O O Hf O O Hf Hf O O Hf Hf O O Hf Hf O O O O Hf O O Hf O Hf O O Hf O O O O O O O Hf O O O O Hf Hf O O O O O Hf Hf O O O O O O O O Hf Hf O Be Be O Mg O O Mg O Mg O O Be Be Mg O", "tags": "1011010101001010100110011001000000101001000111001101111100101101010111101222222221111221111221211111112211122121212122121112112122111222121222221111111111111111", "positions_angstrom": [[3.434, 0.917, 13.9], [0.029, 0.477, 6.375], [4.247, 1.181, 11.098], [1.45, 1.23, 10.057], [0.359, 4.674, 5.736], [8.224, 2.92, 11.684], [9.82, 3.483, 7.758], [7.722, 1.371, 11.583], [0.684, 6.24, 7.946], [6.726, 9.449, 11.983], [0.181, 1.954, 5.724], [3.672, 9.9, 8.027], [0.098, 7.678, 9.98], [10.15, 7.222, 5.747], [4.309, 3.923, 9.643], [7.643, 7.976, 5.825], [10.321, 6.181, 9.306], [6.54, 6.491, 7.623], [8.519, 3.264, 5.455], [4.766, 10.397, 10.262], [7.884, 8.869, 14.952], [5.299, 6.483, 8.635], [2.772, 0.63, 7.426], [3.88, 5.563, 14.628], [7.989, 10.27, 11.548], [7.267, 3.893, 7.677], [9.726, 9.904, 8.896], [2.342, 5.765, 15.081], [4.418, 3.445, 8.126], [9.18, 8.419, 6.252], [9.658, 9.838, 5.576], [4.358, 3.107, 6.556], [4.987, 6.878, 5.544], [2.139, 1.494, 8.654], [1.441, 4.002, 10.8], [1.559, 10.446, 6.584], [4.576, 0.926, 12.666], [0.732, 6.16, 6.316], [6.57, 6.749, 6.035], [5.181, 7.981, 9.268], [3.713, 6.039, 6.207], [9.44, 8.628, 7.871], [3.912, 6.239, 7.811], [4.731, 2.629, 10.568], [4.114, 9.179, 9.409], [1.335, 8.538, 12.199], [8.556, 4.02, 8.632], [9.779, 0.637, 7.82], [2.274, 0.914, 16.674], [8.188, 0.721, 14.68], [2.232, 6.563, 5.814], [0.645, 2.544, 10.418], [5.267, 5.265, 9.744], [9.197, 9.887, 12.621], [8.418, 3.318, 10.086], [9.01, 9.838, 14.227], [7.074, 5.351, 5.384], [8.817, 5.601, 8.955], [9.509, 2.883, 12.764], [9.993, 3.36, 6.147], [0.4, 5.154, 10.378], [2.621, 0.991, 11.098], [3.708, 4.437, 5.859], [0.66, 10.161, 9.881], [3.584, 1.677, 6.467], [1.864, 4.004, 12.289], [7.146, 3.866, 6.053], [2.747, 4.224, 9.856], [2.732, 8.534, 9.987], [8.6, 9.97, 10.02], [1.271, 8.581, 10.656], [5.812, 2.971, 5.822], [6.181, 4.076, 17.982], [0.497, 7.364, 22.309], [7.5, 7.364, 22.302], [4.0, 0.745, 20.831], [5.749, 3.41, 21.932], [7.499, 0.747, 20.833], [5.749, 4.88, 20.539], [9.252, 7.409, 20.346], [9.248, 3.409, 21.938], [8.874, 6.533, 16.52], [4.03, 10.166, 16.966], [5.736, 0.956, 16.64], [0.683, 10.168, 16.747], [5.75, 7.408, 20.346], [9.25, 4.88, 20.548], [5.566, 2.23, 18.175], [3.921, 8.683, 18.361], [0.495, 8.606, 18.02], [2.288, 8.676, 14.015], [7.5, 5.995, 20.829], [7.495, 4.557, 22.359], [0.527, 6.074, 18.664], [0.5, 5.997, 20.834], [7.753, 4.8, 17.039], [1.488, 6.923, 14.4], [7.587, 6.221, 18.752], [9.182, 2.003, 18.194], [2.273, 2.895, 16.225], [4.106, 7.974, 13.514], [1.492, 4.392, 15.092], [2.246, 2.16, 20.349], [2.248, 10.133, 20.548], [7.33, 10.217, 16.64], [3.038, 2.382, 14.382], [5.696, 8.945, 16.642], [0.497, 0.747, 20.835], [5.751, 2.157, 20.349], [5.822, 7.551, 18.176], [2.246, 7.411, 20.351], [0.563, 1.112, 18.698], [3.999, 5.996, 20.83], [4.131, 6.219, 18.682], [4.001, 7.362, 22.304], [6.121, 6.292, 16.613], [9.248, 10.132, 20.543], [4.0, 4.555, 22.357], [2.382, 8.874, 16.27], [5.75, 10.129, 20.542], [8.787, 2.658, 14.739], [2.059, 10.67, 13.566], [4.007, 3.202, 17.051], [0.499, 2.115, 22.31], [2.572, 6.045, 16.699], [9.249, 7.452, 18.21], [2.249, 3.409, 21.935], [9.44, 4.051, 18.006], [7.498, 9.806, 22.359], [0.496, 9.807, 22.36], [0.104, 2.306, 15.332], [1.411, 3.461, 18.033], [2.342, 7.432, 18.104], [2.248, 8.66, 21.936], [4.0, 9.804, 22.358], [0.499, 4.557, 22.362], [7.992, 2.634, 16.619], [7.499, 2.114, 22.308], [4.064, 0.915, 18.69], [3.998, 2.113, 22.304], [2.249, 4.882, 20.546], [9.249, 2.16, 20.352], [5.75, 8.658, 21.932], [9.248, 8.658, 21.932], [-0.042, 9.586, 14.936], [0.364, 4.604, 18.158], [6.988, 4.896, 13.558], [7.704, 8.756, 18.079], [5.426, 9.431, 13.333], [9.287, 10.762, 17.075], [7.41, 1.117, 18.681], [7.394, 6.96, 15.143], [4.239, 10.335, 14.823], [1.045, 3.01, 13.612], [7.164, 3.848, 12.448], [7.84, 4.551, 14.909], [1.666, 2.232, 18.899], [4.779, 6.546, 13.845], [4.525, 5.107, 17.018], [6.283, 6.26, 13.673]]}, "run_times": ["melt and quench of 2 cells with the learned potential PET-MAD, 64 runs (160 atoms): 2,148 to 7,943 s each on 4 vCPUs (AMD EPYC, Intel Xeon).", "r²SCAN relaxation, 126 runs (160 atoms): 101 to 791 s each on 16 vCPUs (AMD EPYC, Intel Xeon).", "HSE06 single point, 4 runs (160 atoms): 426 to 880 s each on 16 vCPUs (AMD EPYC, Intel Xeon)."]}